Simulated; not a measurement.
{"formula": "TbYO2(OH)2", "space_group": "Pm", "property": "refractive index and optical absorption", "method": {"name": "r²SCAN by independent particles, moved to HSE06's gap, without excitons, local fields, phonons or spin–orbit coupling", "program": "our DFT code", "known_error": "We have no test with 4f electrons held in the core, and in our tests on 54 other crystals with direct gaps over 1.2 eV, it missed the refractive index measured below the gap by 3% on average."}, "notes": ["The 4f electrons of Tb are held in the core, so every transition from or to them is missing, and the real crystal can absorb light below these onsets.", "The remaining notes are on the crystal's structure and ground state.", "Tb is calculated as trivalent, with its 4f electrons held in the core, so their moment and levels are left out. Its PAW file is pslibrary's, regenerated with an added f projector that was set by agreement with VASP.", "Tb's filled 4f level can really lie above the anions' bands, and narrow the gap greatly.", "The gap in r²SCAN is usually too narrow, unless a real 4f level lies inside it."], "values": {"refractive_index_at_long_wavelengths": 1.83, "electronic_permittivity": 3.36, "refractive_index_at_589_nm": 1.86, "refractive_index_at_589_nm_by_polarisation": {"perpendicular to the ab plane": 1.82, "along b": 1.87, "along a": 1.88}, "birefringence_at_long_wavelengths": 0.05, "birefringence_at_589_nm": 0.052, "abbe_number": 50, "onset_of_direct_absorption_at_1_per_μm_eV": 6.22, "onset_above_band_gap_eV": 0.52, "onset_of_direct_absorption_at_10_per_μm_eV": 6.54, "direct_absorption_at_589_nm_per_μm": 0, "efficiency_of_an_ideal_solar_cell_0.5_μm_thick_by_direct_absorption_percent": 0.0}, "structure": {"cell": {"a": 4.308, "b": 3.65, "c": 5.983, "beta": 108.96}, "sites": [["Tb", "1a", 0, 0, 0], ["Y", "1b", 0.3351, 0.5, 0.6216], ["O", "1a", 0.4186, 0, 0.3734], ["O", "1a", 0.4318, 0, 0.8591], ["O", "1b", 0.9004, 0.5, 0.7592], ["O", "1b", 0.9171, 0.5, 0.2499], ["H", "1a", 0.6487, 0, 0.3914], ["H", "1b", 0.6887, 0.5, 0.2367]], "relaxed_in": "r²SCAN", "starting_structure": "a calculated one from the Open Quantum Materials Database"}, "ground_state": {"method": "r²SCAN", "program": "our DFT code", "energy_above_hull_meV_per_atom": 3, "magnetic_order_without_4f_moments": "none"}, "notes_on_the_results": {"notes": ["Every transition is moved up by 1.00 eV, which makes the least direct gap 5.76 eV, as in HSE06. The band gap in HSE06 is 5.69 eV, and without phonons nothing is absorbed between the two.", "The transition across r²SCAN's least direct gap, at Γ, is weak: its Kane energy 2|p|²/m is 0.65 eV, as a mean over polarisations. The first transition at that point whose mean Kane energy is 1 eV or more lies 0.46 eV higher.", "Direct absorption that is under 1 per μm, but can still matter in a thick piece, begins at the least direct gap of 5.76 eV.", "Some polarisation reaches 1 per μm at 5.82 eV, and at 6.48 eV all of them do, a spread of 0.66 eV. The first polarisation lies along a and the last nearly perpendicular to the ab plane, 84° apart.", "Up to 13 eV, the mean ε₂, smoothed by 0.1 eV, has peaks of 4.8 at 9.5 eV and 6.2 at 11.7 eV.", "The onsets share the error of HSE06's gap. In our tests on crystals other than halides to which it gave 4 to 6 eV, HSE06 missed 14 measured band gaps by 0.4 eV on average, nearly always too narrow, and 28 edges of absorption by as much, either way."]}, "run_times": {"this_property": ["Our DFT code, HSE06 single point with band energies (8 atoms, 75 k-points, bands at 5 k-points): 29 s on 16 vCPUs (Intel Xeon).", "Our DFT code, r²SCAN single point with independent-particle optics (8 atoms, 200 k-points, 100-point k-mesh for the optics, 56 bands, k·p interpolation between the k-points): 37 s on 4 vCPUs (Intel Xeon).", "Our DFT code, r²SCAN single point with independent-particle optics (8 atoms, 200 k-points, 1 k-point for the optics, 25 empty bands): 19 s on 4 vCPUs (Intel Xeon).", "Together these used 11 vCPU-minutes."]}}